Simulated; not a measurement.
{"material": "amorphous Ge₁₉Te₇₃Se₈", "family": "infrared chalcogenide glasses", "design": {"base": "Te", "second": "Ge", "second_percent": 19, "third": "Se", "third_percent": 8, "fourth": null, "fourth_percent": 0}, "nominal_atomic_percent": {"Ge": 19.0, "Se": 8.0, "Te": 73.0}, "method": "One cell of this glass, which learned potentials quenched from the melt and DFT then relaxed. One cell's values scatter about the glass's. The melts were cooled under a load, which was chosen to bring six trial glasses near their measured densities. So fast a quench leaves more disorder than a real glass has, and the composition may really crystallise or unmix. VASP then calculated the cells in r²SCAN+rVV10 at one k-point, without spin. A cell counts as relaxed if no force is over 0.15 eV/Å. A learned potential proposes how the ions follow a strain or a field, and directions in which it slides are pinned. That can leave one cell's modulus a fifth too high. The moduli are Voigt's averages, an upper bound. Neighbours are counted within 0.4 Å of the sum of their covalent radii but not across four-membered rings, and their means are over the atoms. The mean bond length averages each kind of bond's median. The formation energy is from the elements' crystals and molecules, whose runs had their own cutoff and k-meshes, with no correction. The electrons' responses are plain r²SCAN's. The spectrum is of independent electrons on a finer mesh, with the empty bands raised by HSE06's shift. Tauc's line is fitted where α is 100,000 to 400,000 per cm. The index is at 1550 nm, from that spectrum alone. The index leaves out the defects' absorption, below the Tauc gap or under 0.25 eV in r²SCAN. A nearly gapless cell's index can be a fifth from the others'.", "check_against_measurements": {"summary": "Against measurements on chalcogenide films and glasses, this method's mean error, and its root-mean-square error in a change, were: density 3% low and 4% (32 cases, and 1 with no value); Young's modulus 14% low and 20% (32 cases); index 7% high and 11% (18 cases); dielectric constant κ 4% high and 24% (8 cases, and 2 with no value); Tauc gap 22% low and 29% (27 cases). Over amorphous materials of all sorts, they were 1% high and 2% for 50 bond lengths, and 1% high and 13% for 53 coordination numbers. Between like materials the Tauc gap did no better than predicting no change. There were too few cases to judge dielectric constant κ. No formation energy or thermal conductivity was compared.", "properties": {"density": {"bar": "met", "least_change_taken_as_resolved": "10%"}, "Young's modulus": {"bar": "missed, with an error in a change of 20%, against a bar of 13% and 44% for predicting no change", "least_change_taken_as_resolved": "22%"}, "refractive index": {"bar": "missed, with an error in a change of 11%, against a bar of 3.5% and 22% for predicting no change", "least_change_taken_as_resolved": "13%"}, "mean bond length": {"bar": "missed, with an error in a change of 2.7% among films, against a bar of 2% and 22% for predicting no change", "least_change_taken_as_resolved": "4%"}, "mean coordination number": {"bar": "missed, with an error in a change of 13% (15% among films), against a bar of 10% and 69% for predicting no change", "least_change_taken_as_resolved": "17%"}}, "failed": {"Tauc gap, between like materials": "an error in a change of 29%, against a bar of 9% and 24% for predicting no change"}}, "atoms_in_the_cell": {"Ge": 19, "Se": 8, "Te": 73}, "density_g_per_cm3": 5.311, "youngs_modulus_gpa": 14.874, "mean_coordination": 2.44, "mean_bond_length_angstrom": 2.67, "formation_energy_ev_per_atom": 0.042, "bulk_modulus_gpa": 14.596, "shear_modulus_gpa": 5.591, "failures": [], "structure_from_the_learned_potential": {"cubic_cell_side_angstrom": 15.182, "positions_angstrom": {"Ge": [[11.313, 5.472, 4.891], [10.627, 7.211, 9.879], [9.049, 1.47, 10.457], [8.942, 0.335, 6.658], [13.714, 11.419, 7.61], [9.469, 4.667, 1.948], [5.96, 9.475, 7.124], [5.57, 1.233, 11.767], [9.122, 1.057, 3.222], [1.594, 6.377, 14.675], [3.386, 9.001, 4.273], [2.19, 2.937, 9.534], [11.229, 14.751, 14.061], [2.64, 4.474, 2.194], [7.58, 11.185, 4.198], [6.057, 14.781, 4.243], [8.636, 14.126, 1.945], [11.168, 7.89, 2.0], [3.968, 3.913, 0.166]], "Se": [[9.632, 8.827, 11.345], [12.377, 8.134, 8.526], [5.237, 8.292, 2.962], [9.557, 2.393, 1.292], [7.104, 1.747, 4.337], [6.252, 13.91, 2.036], [9.082, 4.903, 4.279], [1.124, 6.249, 1.828]], "Te": [[14.956, 14.764, 5.935], [7.342, 14.645, 10.806], [9.329, 10.719, 9.608], [8.716, 8.484, 1.357], [0.559, 4.313, 13.322], [11.749, 9.254, 13.63], [4.166, 6.249, 14.3], [5.704, 9.421, 14.003], [4.942, 3.082, 6.637], [3.555, 4.87, 10.466], [3.655, 10.959, 10.462], [0.738, 8.631, 13.881], [6.125, 3.768, 11.336], [1.56, 9.971, 2.639], [13.031, 0.634, 2.247], [2.304, 2.607, 6.955], [4.164, 8.574, 11.712], [4.424, 5.217, 3.889], [6.573, 11.064, 9.16], [6.695, 7.22, 10.157], [0.187, 13.333, 8.311], [3.005, 0.639, 10.814], [13.526, 6.727, 12.679], [0.321, 12.531, 0.16], [2.515, 2.32, 13.894], [11.502, 0.578, 10.127], [1.492, 8.503, 7.945], [2.819, 0.475, 2.217], [13.926, 3.37, 6.323], [2.979, 11.735, 0.84], [0.223, 5.729, 8.721], [11.727, 4.781, 7.361], [4.113, 13.224, 13.293], [1.144, 2.498, 3.016], [12.661, 10.391, 9.777], [6.586, 11.842, 13.217], [8.124, 9.129, 5.671], [14.179, 2.118, 0.178], [11.906, 12.349, 6.0], [10.298, 13.916, 8.413], [0.812, 11.221, 11.048], [13.338, 11.479, 3.776], [5.241, 0.519, 14.329], [14.749, 9.44, 6.237], [13.018, 9.353, 0.91], [12.361, 13.511, 0.891], [8.545, 2.609, 8.149], [14.823, 3.137, 9.934], [12.06, 1.991, 13.501], [0.503, 13.388, 12.752], [11.763, 5.516, 1.071], [5.958, 0.949, 8.209], [4.977, 7.15, 7.996], [3.515, 14.764, 4.749], [8.779, 2.948, 12.509], [10.954, 0.854, 4.966], [11.032, 13.06, 12.089], [6.271, 2.997, 0.654], [7.209, 13.168, 5.933], [8.666, 14.736, 14.605], [11.547, 5.251, 11.342], [3.686, 14.349, 8.573], [2.656, 6.784, 5.528], [11.657, 8.024, 4.557], [13.204, 4.139, 3.677], [9.986, 11.386, 14.072], [8.765, 6.409, 8.284], [9.691, 11.884, 2.799], [4.036, 10.838, 5.997], [0.491, 7.41, 10.991], [7.633, 5.919, 0.605], [0.639, 12.763, 4.202], [5.781, 10.699, 2.293]]}}, "structure_relaxed_by_dft": {"cubic_cell_side_angstrom": 15.243, "positions_angstrom": {"Ge": [[11.159, 5.446, 5.012], [10.568, 7.122, 10.027], [9.158, 1.605, 10.367], [8.995, 0.195, 6.548], [13.686, 11.288, 7.924], [9.558, 4.726, 1.858], [6.076, 9.626, 7.174], [5.736, 1.392, 11.861], [9.157, 1.117, 3.009], [1.629, 6.588, 14.615], [3.384, 9.259, 4.261], [2.346, 2.692, 9.377], [11.575, 14.686, 14.155], [2.565, 4.524, 2.16], [7.749, 11.342, 4.17], [6.095, 14.866, 4.076], [8.793, 14.222, 1.798], [11.359, 7.985, 2.109], [3.937, 4.001, 0.169]], "Se": [[9.488, 8.712, 11.473], [12.288, 8.105, 8.686], [5.268, 8.494, 3.02], [9.693, 2.461, 1.11], [7.148, 1.778, 4.145], [6.424, 13.945, 1.898], [8.98, 4.909, 4.145], [1.028, 6.271, 1.675]], "Te": [[14.387, 14.683, 5.966], [7.448, 14.883, 10.812], [9.283, 10.661, 9.798], [8.872, 8.562, 1.447], [0.472, 4.561, 13.277], [11.752, 9.087, 13.848], [4.159, 6.234, 14.199], [5.561, 9.428, 14.056], [4.835, 2.963, 6.357], [3.612, 4.811, 10.016], [3.341, 11.769, 10.375], [1.015, 8.933, 13.792], [6.301, 3.884, 11.267], [1.635, 10.262, 2.609], [13.121, 0.671, 2.422], [2.361, 1.947, 6.869], [3.803, 8.777, 12.023], [4.104, 5.382, 4.118], [6.649, 11.194, 9.219], [6.062, 7.564, 10.53], [14.905, 13.546, 8.491], [3.231, 0.685, 10.994], [13.868, 7.106, 12.307], [0.426, 12.846, 0.201], [2.444, 2.475, 13.881], [11.517, 0.644, 9.713], [1.366, 8.947, 9.301], [2.664, 0.294, 2.071], [13.642, 3.001, 6.463], [3.144, 12.061, 0.736], [14.898, 4.885, 8.284], [11.1, 4.632, 7.514], [4.195, 13.354, 13.414], [1.179, 2.455, 3.025], [12.795, 10.178, 10.119], [6.572, 11.894, 13.349], [8.229, 9.301, 5.712], [14.416, 2.101, 0.405], [11.93, 11.78, 6.036], [10.19, 13.884, 8.38], [0.67, 11.748, 11.275], [13.806, 10.717, 4.328], [5.462, 0.685, 14.4], [0.063, 9.434, 6.86], [13.251, 9.364, 0.904], [12.608, 13.526, 1.066], [8.356, 2.535, 7.94], [15.032, 2.696, 9.93], [12.435, 1.846, 13.628], [0.573, 13.991, 12.981], [11.942, 5.577, 1.267], [5.998, 0.976, 8.027], [5.044, 7.336, 8.016], [3.551, 14.443, 4.411], [8.928, 3.268, 12.305], [10.955, 0.732, 4.805], [11.567, 12.942, 12.205], [6.314, 3.141, 0.522], [7.151, 13.308, 5.933], [8.972, 14.682, 14.476], [11.775, 5.353, 11.562], [3.422, 14.063, 8.844], [2.334, 7.091, 5.338], [11.592, 8.035, 4.734], [13.223, 4.219, 3.966], [10.19, 11.371, 14.058], [8.84, 6.266, 8.297], [9.925, 12.095, 2.857], [4.089, 10.994, 6.122], [0.957, 6.508, 10.677], [7.894, 6.11, 0.395], [0.454, 12.886, 4.318], [5.862, 10.897, 2.341]]}}, "run_times": ["melt and quench on a learned NEP in LAMMPS, and an anneal on PET-MAD-S 1.6, 6 runs (100 atoms): 1,108 to 1,295 s each on 4 vCPUs (AMD EPYC).", "r²SCAN+rVV10 relaxation in VASP, 6 runs (100 atoms): 608 to 2,190 s each on 16 vCPUs (AMD EPYC, Intel Xeon).", "r²SCAN response to a field in VASP, with no result, 2 runs: 103 to 4,425 s each on 16 vCPUs (AMD EPYC, Intel Xeon).", "r²SCAN+rVV10 elastic constants in VASP, 5 runs (100 atoms): 916 to 1,408 s each on 16 vCPUs (AMD EPYC, Intel Xeon).", "HSE06 levels in VASP, 3 runs (100 atoms): 209 to 375 s each on 16 vCPUs (AMD EPYC, Intel Xeon).", "r²SCAN optical spectrum in VASP, 3 runs (100 atoms): 430 to 522 s each on 16 vCPUs (Intel Xeon).", "r²SCAN response to a field in VASP (100 atoms): 1,775 s on 16 vCPUs (Intel Xeon).", "r²SCAN+rVV10 force constants in VASP (100 atoms): 620 s on 16 vCPUs (AMD EPYC)."]}